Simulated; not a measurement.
{"formula": "LaNiRhGaSn", "space_group": "P4/nmm", "property": "electric field gradients and quadrupole couplings", "method": {"name": "r²SCAN", "program": "dft", "known_error": "In our tests on 74 crystals, 83 quadrupole couplings of various elements lay typically 10% from the measured ones, and within 25% four times in five, though small ones can be far off."}, "notes": ["The gradients are for atoms at rest. Vzz is the tensor's principal value of largest size. A coupling is the size of eQVzz/h, for the isotope's tabulated quadrupole moment Q (Stone, IAEA, INDC(NDS)-0833, 2021).", "Spin–orbit coupling is left out, which can move the gradients at and beside Sn. In our tests it moved some heavy elements' by next to nothing, and Bi's in Bi₂Se₃ by over half."], "caution": "Some of these results are doubtful; see the notes after them.", "values": {"sites": {"La": {"Vzz_1e21_V_per_m2": -0.17, "asymmetry": 0.0, "isotope": "139La", "quadrupole_coupling_size_MHz": 0.843, "highest_NQR_line_MHz": 0.181}, "Ni": {"Vzz_1e21_V_per_m2": null}, "Rh": {"Vzz_1e21_V_per_m2": -3.19, "asymmetry": 0.0}, "Ga": {"Vzz_1e21_V_per_m2": 4.25, "asymmetry": 0.0, "Vzz_axis": "along c", "isotope": "69Ga", "quadrupole_coupling_size_MHz": 17.6, "highest_NQR_line_MHz": 8.78}, "Sn": {"Vzz_1e21_V_per_m2": 1.39, "asymmetry": 0.0}}}, "structure": {"origin_choice": 2, "cell": {"a": 4.471, "c": 9.919}, "sites": [["La", "2c", 0.25, 0.25, 0.2437], ["Ni", "2a", 0.75, 0.25, 0], ["Rh", "2c", 0.25, 0.25, 0.6074], ["Ga", "2b", 0.75, 0.25, 0.5], ["Sn", "2c", 0.25, 0.25, 0.8745]], "relaxed_in": "r²SCAN", "starting_structure": "a calculated one from the Open Quantum Materials Database"}, "ground_state": {"method": "r²SCAN", "program": "dft", "energy_above_hull_meV_per_atom": 51, "magnetic_order": "none"}, "notes_on_the_results": {"notes": ["In 10²¹ V/m², Vzz comes out as +0.13 (asymmetry 0.00) at Ni. That isn't given as a value, since it changes much with the k-points.", "By Löwdin's projections, Ga's p orbital along the axis of Vzz holds 0.68 electrons, and the two across it 0.71 each on average. These counts move charge from anions to cations, so they compare only between sites with like neighbours, and to about 0.03 electron. In our tests an imbalance of under 0.2 electron followed the gradient poorly.", "At La, Rh and Sn, a coarser mesh of k-points may change the gradient by up to a quarter, or by 0.04 × 10²¹ V/m² where it is small."]}, "run_times": {"this_property": ["r²SCAN single point with electric field gradients, 2 runs (10 atoms): 25 s (968 k-points) and 41 s (1,944 k-points) on 16 vCPUs (Intel Xeon).", "r²SCAN single point (10 atoms, 432 k-points): 52 s on 4 vCPUs (Intel Xeon).", "Together these used 21 vCPU-minutes."]}}